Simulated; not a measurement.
{"title": "The residual resistivity of TiSi2 (C49) with a long-range order of 0.75", "composition, at.%": {"Ti": 33.3, "Si": 66.7}, "the perfect crystal": "TiSi2 (C49), Cmcm (63)", "series": ["The residual resistivity of TiSi2 (C49) as it loses its order", "The residual resistivity of silicides with a long-range order of about 0.75"], "method": "The Kubo–Greenwood formula, summed by our own script on the levels and velocities of plane-wave PAW DFT in VASP 6.6.1, in r²SCAN, PBEsol and LDA, all on structures that PBEsol relaxed at 400 eV on 2×2×2 k-points. Each method has one self-consistent run on each cell, on 8 other inequivalent k-points, at 400 eV, with a Gaussian smearing of 0.1 eV and the PBE PAW datasets Si and Ti_pv. The runs have no spin, and no moments were tried. A periodic cell conducts perfectly by itself, so each one's conductivity, as a mean over directions, was summed with an added scattering rate η of 0.1 to 0.5 eV (a Lorentzian's half width), and fitted to 1/(ρ + aη) + cη. The result is the cells' mean ρ, and the extrapolation is our own. The atoms are at rest, so it leaves out phonons, as well as grain boundaries, surfaces, spin–orbit coupling and localisation beyond the cell.", "structures found by": "Three supercells of different shapes each had 66 Ti and 132 Si sites. In each, 11 random atoms of each element swapped places. The long-range order is 1 less the shares of each element's sites that hold the other, so that 0 is random. Each cell was shaken and relaxed on the learned potential PET-MAD, and PBEsol then relaxed its atoms and its cell. The disorder is frozen in, and wasn't annealed. We didn't calculate whether the crystal would hold so much, or would hold it in this form, so a real film may instead have other defects, clusters or a second phase.", "our tests": "We compared about 680 of our results with about 3 defects for each 100 sites, in PBEsol, with the dilute limit by another method and program, which they needn't match exactly. In hosts with ample carriers, about 530 defects with no spin gave a median of 0.99 times that limit, with four fifths between 0.78 and 1.22 times, and all between 0.3 and 2.5. Another 70 weak scatterers, whose limit is under 5 µΩ·cm, gave 0.8 to 2.3 times, and 34 that were run with spin 0.2 to 1.9. In semimetals and other hosts with few carriers, 46 gave 0.1 to 3.3 times. That leaves out the cases that we call unresolved and ten whose guests lay in another place, and no larger amount was compared. The functionals share these errors, so their spread is no bound on them.", "lab check": "This method narrowly passed its lab check on crystals. r²SCAN (or PBEsol, for three with moments) was off by a factor of 1.32 on average, where our limit for passing is 1.35, against the measured residual resistivities of 21 crystals with 2 to 26% of vacancies or solutes. It gave 0.6 to 1.3 times the measured value, but 3.5 times for one nitride whose perfect crystal is unstable. It put in the right order all ten pairs that differ only in amount, and whose measured values differ by over 20%. None had interstitials or exchanged atoms, and none was of NiAl, TiN, Ru, Mo, Rh or Ir.", "results": {"r²SCAN": {"the residual resistivity, in µΩ·cm": 176, "the same from each cell alone, µΩ·cm": [168, 182, 179], "the same from η of 0.2 to 0.6 eV, µΩ·cm": 176, "the same for the perfect crystal, which should give zero, µΩ·cm": 7.4, "states at the Fermi level, per eV and atom": 0.38, "the perfect crystal's states there": 0.24, "energy over the perfect crystal, eV per atom": 0.237}, "PBEsol": {"the residual resistivity, in µΩ·cm": 172, "the same from each cell alone, µΩ·cm": [166, 175, 176], "the same from η of 0.2 to 0.6 eV, µΩ·cm": 172, "the same for the perfect crystal, which should give zero, µΩ·cm": 8.8, "states at the Fermi level, per eV and atom": 0.42, "the perfect crystal's states there": 0.26, "energy over the perfect crystal, eV per atom": 0.221}, "LDA": {"the residual resistivity, in µΩ·cm": 174, "the same from each cell alone, µΩ·cm": [167, 176, 178], "the same from η of 0.2 to 0.6 eV, µΩ·cm": 173, "the same for the perfect crystal, which should give zero, µΩ·cm": 9.2, "states at the Fermi level, per eV and atom": 0.43, "the perfect crystal's states there": 0.26, "energy over the perfect crystal, eV per atom": 0.228}}, "the methods' range, as % of their mean": 2, "each element's rough share of the states at the Fermi level within the atoms' spheres, in r²SCAN, %": {"Ti": 81, "Si": 19}, "the relaxed cells, in PBEsol": {"density, g/cm³": 4.02, "the perfect crystal's density, g/cm³": 4.13, "swelling over the perfect crystal with as many sites, % by volume (unsure by 0.5 points or more)": 2.8, "the largest principal strain of any cell against the perfect crystal, at equal volumes, % (unsure by up to 2 points)": 2.9, "rms move of the atoms from their sites, Å": 0.3, "shortest and typical distance from an atom of the first element to the nearest of the second, Å": {"Ti–Ti": [2.51, 2.86], "Ti–Si": [2.44, 2.54], "Si–Si": [2.31, 2.45]}}, "the first cell": {"vectors, Å": [[1.859, -6.502, -10.85], [14.436, -0.052, 3.578], [0.012, -13.118, 7.31]], "atoms, Å": [["Si", 3.3, -7.68, -8.08], ["Si", 3.65, -18.85, -2.58], ["Si", 3.56, -16.3, -0.8], ["Si", 1.8, -3.16, 0.81], ["Si", 3.93, -7.83, -4.7], ["Si", 3.39, -6.03, -6.26], ["Si", 3.61, -3.22, -4.54], ["Si", 3.61, -7.45, -0.85], ["Si", 3.54, -5.9, -2.73], ["Si", 3.67, -3.25, -0.97], ["Si", 3.77, -9.89, -2.63], ["Si", 3.47, -1.17, 1.39], ["Si", 3.58, -7.21, 2.71], ["Si", 3.7, -5.68, 0.87], ["Si", 3.58, -3.41, 2.62], ["Si", 3.65, -9.78, 1.02], ["Si", 5.43, -13.73, -4.4], ["Si", 5.51, -11.81, -6.28], ["Si", 3.56, -9.78, 4.65], ["Si", 5.09, -18.25, -0.51], ["Si", 5.48, -13.83, -0.88], ["Si", 5.47, -12.06, -2.57], ["Si", 5.49, -9.85, -0.73], ["Si", 5.47, -16.38, -2.66], ["Si", 5.45, -14.1, 2.84], ["Si", 5.47, -12.36, 1.03], ["Si", 5.23, -9.55, 2.84], ["Si", 5.39, -16.36, 1.05], ["Si", 5.02, -1.09, -0.47], ["Si", 5.41, -12.5, 4.79], ["Si", 5.35, -9.81, 6.38], ["Si", 5.38, -3.37, -2.78], ["Si", 7.51, -7.23, -8.36], ["Si", 5.75, -12.09, 7.86], ["Si", 7.39, -16.41, -0.99], ["Si", 5.58, -3.3, 0.85], ["Si", 7.13, -7.62, -4.72], ["Si", 7.37, -5.62, -6.24], ["Si", 7.31, -7.4, -0.88], ["Si", 7.12, -5.69, -2.9], ["Si", 7.25, -3.43, -1.0], ["Si", 7.26, -9.89, -2.49], ["Si", 6.59, -11.45, 2.97], ["Si", 7.21, -7.26, 2.83], ["Si", 7.37, -5.73, 0.81], ["Si", 7.32, -3.22, 2.69], ["Si", 7.26, -9.88, 1.06], ["Si", 7.45, -12.35, 6.08], ["Si", 9.11, -13.87, -4.52], ["Si", 7.13, -5.1, 4.6], ["Si", 7.15, -9.36, 4.61], ["Si", 8.88, -7.47, -2.7], ["Si", 9.1, -14.09, -0.79], ["Si", 9.11, -12.35, -2.54], ["Si", 9.1, -9.92, -0.74], ["Si", 9.21, -16.42, -2.91], ["Si", 8.97, -14.56, 2.67], ["Si", 8.99, -12.5, 1.19], ["Si", 9.09, -9.65, 2.96], ["Si", 9.49, -5.03, -1.14], ["Si", 9.0, -7.14, 4.51], ["Si", 9.17, -14.17, 6.27], ["Si", 8.61, -12.36, 3.92], ["Si", 9.15, -3.34, -2.85], ["Si", 9.12, -0.7, 2.54], ["Si", 9.24, -12.13, 7.95], ["Si", 10.89, -16.35, -0.84], ["Si", 9.05, -3.37, 0.86], ["Si", 11.1, -7.68, -4.6], ["Si", 10.96, -5.75, -6.38], ["Si", 10.92, -16.49, 2.71], ["Si", 10.99, -9.87, -6.24], ["Si", 10.73, -7.81, -0.96], ["Si", 11.06, -6.09, -2.73], ["Si", 11.01, -3.17, -0.99], ["Si", 10.96, -9.96, -2.6], ["Si", 10.86, -7.31, 2.84], ["Si", 10.75, -5.98, 0.78], ["Si", 10.82, -3.36, 2.59], ["Si", 10.84, -9.91, 1.06], ["Si", 10.64, -12.23, 5.64], ["Si", 10.67, -7.56, 6.25], ["Si", 11.05, -9.57, 4.55], ["Si", 12.72, -13.89, -0.82], ["Si", 12.65, -12.22, -2.63], ["Si", 12.61, -9.96, -0.72], ["Si", 10.75, -9.93, 8.08], ["Si", 12.64, -13.84, 2.81], ["Si", 12.64, -12.28, 1.04], ["Si", 12.72, -9.77, 2.78], ["Si", 12.7, -16.39, 0.94], ["Si", 12.68, -13.76, 6.34], ["Si", 12.8, -12.09, 4.55], ["Si", 12.68, -9.88, 6.44], ["Si", 12.7, -16.43, 4.52], ["Si", 12.64, -0.69, 2.58], ["Si", 12.57, -12.13, 8.1], ["Si", 14.44, -16.28, -0.88], ["Si", 12.64, -3.25, 0.83], ["Si", 14.47, -12.21, -4.25], ["Si", 14.35, -7.44, -4.6], ["Si", 14.52, -18.87, 0.95], ["Si", 14.47, -16.4, 2.75], ["Si", 12.68, -3.32, 4.3], ["Si", 14.46, -7.4, -0.77], ["Si", 14.44, -5.89, -2.73], ["Si", 14.38, -3.21, -0.96], ["Si", 14.41, -10.08, -2.4], ["Si", 14.4, -7.31, 2.58], ["Si", 14.47, -5.65, 0.84], ["Si", 14.44, -3.25, 2.59], ["Si", 14.44, -9.81, 0.97], ["Si", 0.23, -7.49, 2.65], ["Si", 14.11, -5.59, 4.49], ["Si", 16.16, -9.91, -4.58], ["Si", 14.52, -9.76, 4.6], ["Si", 1.9, -12.32, -6.19], ["Si", 1.88, -9.98, -4.49], ["Si", 14.48, -9.77, 8.15], ["Si", 2.02, -7.97, -3.01], ["Si", 1.83, -13.87, -0.75], ["Si", 1.86, -12.46, -2.61], ["Si", 1.88, -9.62, -0.83], ["Si", 1.83, -16.3, -2.61], ["Si", 1.7, -7.4, 0.58], ["Si", 1.86, -12.42, 1.12], ["Si", 1.86, -9.7, 2.8], ["Si", 1.79, -16.33, 0.96], ["Si", 1.81, -0.78, -0.88], ["Si", 1.82, -12.46, 4.52], ["Si", 3.68, -16.24, -4.43], ["Si", 1.81, -3.18, -2.69], ["Ti", 1.73, -5.27, 2.43], ["Ti", 3.72, -14.39, -2.49], ["Ti", 3.59, -11.86, -4.31], ["Ti", 3.73, -14.38, 0.89], ["Ti", 3.66, -9.88, -6.37], ["Ti", 3.58, -11.72, -0.74], ["Ti", 3.68, -14.4, 4.7], ["Ti", 3.67, -11.75, 2.84], ["Ti", 3.53, -11.76, 6.41], ["Ti", 5.53, -7.53, -6.88], ["Ti", 5.6, -9.79, -4.45], ["Ti", 5.45, -7.84, -2.53], ["Ti", 5.16, -5.36, -4.61], ["Ti", 5.47, -7.85, 0.96], ["Ti", 5.43, -5.27, -0.9], ["Ti", 5.25, -7.71, 4.61], ["Ti", 5.55, -5.24, 2.6], ["Ti", 7.25, -14.41, -2.65], ["Ti", 7.36, -11.86, -4.29], ["Ti", 7.14, -14.46, 0.89], ["Ti", 7.26, -16.66, 2.75], ["Ti", 7.23, -9.63, -6.44], ["Ti", 7.33, -11.87, -0.74], ["Ti", 7.27, -14.59, 4.63], ["Ti", 7.39, -1.32, 0.69], ["Ti", 9.23, -7.72, -6.53], ["Ti", 9.04, -9.46, -4.36], ["Ti", 9.21, -18.37, -1.01], ["Ti", 9.29, -5.52, -4.4], ["Ti", 9.04, -7.96, 1.0], ["Ti", 9.01, -16.64, 0.95], ["Ti", 9.09, -10.31, 5.88], ["Ti", 9.02, -5.3, 2.65], ["Ti", 10.94, -14.41, -2.62], ["Ti", 10.79, -11.83, -4.42], ["Ti", 10.97, -14.45, 1.01], ["Ti", 10.81, -11.9, -0.67], ["Ti", 10.92, -14.48, 4.5], ["Ti", 10.85, -11.69, 2.91], ["Ti", 10.86, -1.31, 0.81], ["Ti", 12.76, -7.85, -6.56], ["Ti", 11.07, -5.35, 4.57], ["Ti", 13.04, -9.91, -4.45], ["Ti", 12.77, -18.28, -0.85], ["Ti", 12.76, -8.0, -2.52], ["Ti", 12.72, -5.28, -4.55], ["Ti", 12.59, -7.91, 0.9], ["Ti", 12.68, -5.22, -0.95], ["Ti", 12.73, -7.8, 4.64], ["Ti", 12.65, -5.27, 2.43], ["Ti", 14.41, -14.36, -2.79], ["Ti", 14.4, -14.41, 1.11], ["Ti", 14.48, -11.89, -0.65], ["Ti", 14.35, -14.39, 4.5], ["Ti", 14.6, -11.7, 2.76], ["Ti", 14.36, -14.38, 8.21], ["Ti", 14.52, -11.73, 6.42], ["Ti", 16.21, -7.84, -6.49], ["Ti", 0.04, -11.72, 6.39], ["Ti", 1.57, -7.97, -6.23], ["Ti", 1.85, -14.31, -4.45], ["Ti", 1.81, -5.18, -8.12], ["Ti", 1.75, -5.14, -4.52], ["Ti", 1.82, -14.4, 2.78], ["Ti", 1.82, -5.13, -0.89], ["Ti", 1.92, -7.73, 4.53]]}, "run_times": ["relaxations with the learned potential PET-MAD, and not DFT, 4 runs (198 atoms): 38 to 162 s each on 4 vCPUs (AMD EPYC).", "PBEsol relaxation, in VASP, 8 runs (198 atoms): 1,616 to 6,236 s each on 32 vCPUs (AMD EPYC, Intel Xeon).", "r²SCAN single point with optical matrix elements, in VASP, 6 runs (198 atoms): 1,621 to 2,831 s each on 32 vCPUs (AMD EPYC, Intel Xeon).", "PBEsol single point with optical matrix elements, in VASP, 6 runs (198 atoms): 1,127 to 1,620 s each on 32 vCPUs (AMD EPYC, Intel Xeon).", "LDA single point with optical matrix elements, in VASP, 6 runs (198 atoms): 1,025 to 1,918 s each on 32 vCPUs (AMD EPYC, Intel Xeon)."]}